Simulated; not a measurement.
{"formula": "SmS", "space_group": "Fm-3m", "property": "the elastic constants, and the bulk, shear and Young's moduli", "method": {"name": "small strains, starting from the crystal as relaxed in RPBE", "program": "our DFT code", "run_in": "RPBE", "as_run": ["Our DFT code strained the relaxed crystal, in RPBE."], "in_general": "The cell is strained slightly along each independent direction, its atoms are relaxed, and the elastic constants are read from the stresses, in the ground state's own method and magnetic order. The moduli are Hill's means for a dense polycrystal at 0 K. They say how a perfect crystal gives at first, and nothing of when it yields or breaks. Our DFT code, VASP or ABINIT gives the forces and stresses, and our own scripts fit the constants to them. Outside our DFT code they also relax the atoms, and they correct VASP's stress for its cutoff.", "caveats": ["The ground state's runs didn't search the filling of the open d or f shell, so a state of lower energy, perhaps with a gap, may have been missed.", "Its ground states have the 4f electrons of Sm in the valence, without multiplets, so a moment is a spin moment alone. The real Sm²⁺ ion has no moment in its ground state, since its orbital moment cancels its spin. So the magnetic order here isn't real, though in our tests with r²SCAN+U it moved the gap by 0.5 eV."]}, "notes": ["Our DFT code strained the relaxed crystal, in RPBE."], "structure": {"cell": {"a": 5.904}, "sites": [["Sm", "4a", 0, 0, 0], ["S", "4b", 0.5, 0.5, 0.5]], "relaxed_in": "RPBE", "starting_structure": "a measured one from the Crystallography Open Database"}, "values": {"bulk_modulus_in_GPa": 47, "shear_modulus_in_GPa": 36, "Young's_modulus_in_GPa": 87}, "notes_on_the_results": {"notes": ["Elastic constants in GPa (atoms relaxed under strains of about 2%): C₁₁ = 118, C₁₂ = 12.0, C₄₄ = 28.1.", "A polycrystal, by Hill's mean: bulk modulus 47.4 GPa, shear modulus 36.4 GPa, Young's modulus 86.9 GPa, Poisson's ratio 0.19."]}, "run_times": {"this_calculation": ["Our DFT code, RPBE relaxation in a fixed cell for the elastic constants, 2 runs (2 atoms, 20×20×20 k-mesh, spin-polarised, 1 step): 62 to 75 s each on 16 vCPUs (Intel Xeon).", "Our DFT code, RPBE relaxation in a fixed cell for the elastic constants (2 atoms, 20×20×20 k-mesh, spin-polarised, 1 step): 44 s on 4 vCPUs (Intel Xeon).", "Together these used 39 vCPU-minutes."]}}